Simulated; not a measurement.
{"material": "Os on AlSb(110)", "family": "semiconductors under one contact", "design": {"semiconductor": "AlSb", "face": "(110)", "contact": "Os"}, "name": "Os on AlSb(110)", "semiconductor": "AlSb", "semiconductor_face": "(110)", "contact": "Os", "contact_structure": "hcp", "contact_space_group": "P6_3/mmc", "spin": "none, so any magnetic order is left out", "terminating_element": null, "segregated_element": null, "method": "Periodic cells of alternating semiconductor and contact, each with two interfaces and its own orientation of the contact, which takes the strain. The learned potential PET-MAD chose each cell's endings and arrangement. Our DFT code then relaxed all but the semiconductor's middle in r²SCAN (PAW, 480 eV). A barrier joins r²SCAN's Fermi level to the bulk's HSE06 band edges through the electrostatic potential in that middle, with spin–orbit coupling in the valence edge. It and the interface energy are means of the cell's two interfaces. The interface energy is against the bulk semiconductor and the strained contact, whose strain energy is the learned potential's, at the chemical potentials given, which are in the middle of any range that is left free, and against the pure element for any added atoms. That with no reservoir has each cell at the potentials that favour it least, of those that the two crystals allow. A relaxation has settled once its forces are under 0.12 eV/Å and the next step promises under 0.03 eV, or once they are under 0.35 eV/Å and two steps have gained under 0.03 eV.", "check_against_measurements": {"summary": "The calculated electron barriers were compared with 84 published values, for cleanly laid metals and a few silicides on 16 semiconductors, and their difference between two semiconductors under one contact was 0.42 eV off (root mean square), or 0.38 eV without two partly finished cases. Diamond, SiC, GaN and ZnO were then set aside, as their barriers had been 0.6 to 1.2 eV off in separate checks of changing the contact, and on the other eleven it was 0.30 eV off, against 0.58 eV for predicting none, with barriers that were 0.16 eV too low on average, and nearly 0.4 eV on ZnS, ZnTe and CdTe. The difference between two contacts on one III–V crystal was worse than predicting none, and so was that between two nitrides or other such compounds on Si or Ge. On Ge, counting a later comparison, six of the seven contacts that were calculated under 0.35 eV measure 0.49 to 0.60. The ordered alloys, InAs, GaSb, AlSb, AlP, BP, BAs, BeTe, CdSe, the polar faces of CdS, compound contacts on any of these but Si and Ge, hole barriers, interface energies and the effect of changing the face are unchecked.", "properties": {"electron barrier": {"bar": "missed, with an error in a change of 0.42 eV, against a bar of 0.40 and 1.50 for predicting no change, once two partly finished cases are counted", "least_change_taken_as_resolved": "0.45 eV"}}, "failed": {"a barrier's change between two contacts on one III–V crystal": "an error in a change of 0.22 eV, against a bar of 0.40 and 0.17 for predicting no change", "a barrier's change between two nitrides or other such compounds on Si or Ge": "an error in a change of 0.36 eV, against a bar of 0.40 and 0.26 for predicting no change"}}, "notes": ["every interface is clean and at 0 K; the search lets the outer 3 to 4 Å of each crystal mix, which for a reactive metal can take up most or all of the contact, as that may be only 11 Å thick", "the search is short and can miss the lowest arrangement, and the barriers have no image lowering or band bending", "the k-mesh is shifted to leave out the zone's centre, so states at a band's very edge aren't sampled; a negative barrier means that the Fermi level lies in the band, and its size is rough", "VASP supplied the band edges' small steps from the k-mesh to the true extrema, and the spin–orbit shift"], "electron_barrier_eV": 0.81, "hole_barrier_eV": 0.76, "hse06_band_gap_eV": 1.57, "interface_energy_J_per_m2": 1.47, "interface_energy_with_no_reservoir_J_per_m2": 1.54, "values_are": "means over the cells", "cells_without_a_result": 0, "barrier_standard_error_eV": 0.1, "barrier_standard_error_is": "from the difference between a cell's two interfaces", "chemical_potentials_against_the_elements_eV": {"Al": -0.27, "Sb": -0.27, "Os": 0.0}, "cells": [{"contact_face": "(0001)", "contact_strains_percent": [4.8, -0.7], "area_angstrom2": 108.0, "formula": "Al58Os128Sb57", "electron_barrier_eV": 0.82, "hole_barrier_eV": 0.75, "interface_energy_J_per_m2": 1.45, "rough_electron_barriers_at_the_semiconductors_upper_and_lower_faces_from_the_field_in_its_middle_eV": [1.01, 0.62], "k_mesh": [4, 2, 1], "largest_force_eV_per_angstrom": 0.066, "relaxation_settled": true, "thickest_mixed_layer_angstrom": 0.0, "contact_atoms": 128, "contact_atoms_over_3.6_angstrom_from_the_semiconductors": 96, "structure_from_the_learned_potential": {"lattice_angstrom": [[4.37, 6.18, 0.0], [-13.11, 6.18, 0.0], [1.371, -3.322, 47.88]], "species": ["Os", "Os", "Os", "Os", "Os", "Os", "Os", "Os", "Os", "Os", "Os", "Os", "Os", "Os", "Os", "Os", "Os", "Os", "Os", "Os", "Os", "Os", "Os", "Os", "Os", "Os", "Os", "Os", "Os", "Os", "Os", "Os", "Al", "Al", "Al", "Al", "Al", "Sb", "Sb", "Sb", "Sb", "Sb", "Al", "Sb", "Sb", "Sb", "Al", "Sb", "Al", "Al", "Sb", "Sb", "Al", "Al", "Sb", "Al", "Al", "Sb", "Al", "Sb", "Sb", "Al", "Sb", "Sb", "Al", "Al", "Al", "Al", "Al", "Al", "Sb", "Sb", "Sb", "Sb", "Al", "Al", "Al", "Al", "Sb", "Sb", "Sb", "Sb", "Al", "Al", "Al", "Al", "Sb", "Sb", "Sb", "Sb", "Al", "Al", "Al", "Al", "Sb", "Sb", "Sb", "Sb", "Al", "Al", "Al", "Al", "Sb", "Sb", "Sb", "Sb", "Al", "Al", "Al", "Al", "Sb", "Sb", "Sb", "Sb", "Al", "Sb", "Sb", "Al", "Sb", "Al", "Sb", "Al", "Al", "Sb", "Al", "Sb", "Sb", "Al", "Al", "Sb", "Al", "Sb", "Al", "Sb", "Al", "Sb", "Sb", "Sb", "Sb", "Sb", "Sb", "Al", "Al", "Al", "Al", "Al", "Al", "Os", "Os", "Os", "Os", "Os", "Os", "Os", "Os", "Os", "Os", "Os", "Os", "Os", "Os", "Os", "Os", "Os", "Os", "Os", "Os", "Os", "Os", "Os", "Os", "Os", "Os", "Os", "Os", "Os", "Os", "Os", "Os", "Os", "Os", "Os", "Os", "Os", "Os", "Os", "Os", "Os", "Os", "Os", "Os", "Os", "Os", "Os", "Os", "Os", "Os", "Os", "Os", "Os", "Os", "Os", "Os", "Os", "Os", "Os", "Os", "Os", "Os", "Os", "Os", "Os", "Os", "Os", "Os", "Os", "Os", "Os", "Os", "Os", "Os", "Os", "Os", "Os", "Os", "Os", "Os", "Os", "Os", "Os", "Os", "Os", "Os", "Os", "Os", "Os", "Os", "Os", "Os", "Os", "Os", "Os", "Os"], "cartesian_positions_angstrom": [[-12.087, 6.612, -18.688], [-3.907, 8.916, -18.682], [-0.883, 2.364, -18.665], [-8.522, 10.084, -18.667], [-7.432, 5.452, -18.673], [-1.968, 6.984, -18.643], [-4.71, 6.211, -18.652], [-5.804, 10.87, -18.662], [-6.619, 8.151, -18.657], [-0.051, 5.056, -18.627], [-9.363, 7.372, -18.649], [2.644, 5.809, -18.629], [-2.82, 4.264, -18.616], [-5.516, 3.515, -18.622], [0.739, 7.77, -18.6], [1.847, 3.13, -18.61], [-5.848, 5.115, -16.582], [-8.606, 4.346, -16.593], [-3.171, 5.841, -16.564], [-2.35, 8.54, -16.566], [-8.834, 11.66, -16.574], [0.658, 1.938, -16.559], [-2.006, 1.249, -16.552], [-10.549, 6.253, -16.569], [-6.951, 9.741, -16.56], [-9.642, 8.947, -16.546], [-1.246, 3.893, -16.534], [-5.038, 7.769, -16.55], [-7.794, 6.973, -16.551], [-0.449, 6.619, -16.506], [1.485, 4.65, -16.439], [-3.986, 3.123, -16.414], [-6.608, 7.977, -14.588], [2.743, 6.031, -14.565], [1.959, 2.755, -14.539], [-2.27, 2.706, -14.491], [-0.99, 8.139, -14.494], [-9.025, 5.883, -14.455], [-3.858, 8.985, -14.411], [-4.405, 4.937, -14.334], [-0.189, 5.02, -14.316], [-8.43, 10.188, -14.311], [-8.808, 12.261, -12.185], [-11.102, 7.806, -12.048], [-2.165, 1.633, -11.998], [-2.007, 7.687, -11.962], [-4.271, 6.185, -11.915], [-6.498, 7.663, -11.931], [0.109, 6.148, -11.81], [-8.826, 6.387, -11.822], [-8.793, 10.811, -9.917], [-8.757, 4.612, -9.86], [-6.516, 3.143, -9.847], [-6.589, 9.314, -9.837], [-4.323, 4.642, -9.772], [-10.941, 9.228, -9.799], [-2.166, 3.108, -9.76], [0.037, 4.59, -9.695], [-8.737, 12.322, -7.672], [-2.191, 7.761, -7.674], [-6.571, 7.741, -7.674], [-8.727, 6.158, -7.647], [-10.915, 7.679, -7.643], [-2.166, 1.52, -7.635], [-4.374, 6.223, -7.604], [-0.012, 6.223, -7.587], [-6.555, 9.27, -5.463], [-6.555, 3.09, -5.463], [-10.925, 9.27, -5.463], [-2.185, 3.09, -5.463], [-8.74, 4.635, -5.463], [-4.37, 4.635, -5.463], [-8.74, 10.816, -5.463], [0.0, 4.635, -5.463], [-8.74, 6.18, -3.278], [-4.37, 6.18, -3.278], [0.0, 0.0, -3.278], [0.0, 6.18, -3.278], [-6.555, 7.725, -3.278], [-2.185, 7.725, -3.278], [-10.925, 7.725, -3.278], [-2.185, 1.545, -3.278], [-6.555, 9.27, -1.092], [-6.555, 3.09, -1.092], [-10.925, 9.27, -1.092], [-2.185, 3.09, -1.092], [-8.74, 4.635, -1.092], [-4.37, 4.635, -1.092], [-8.74, 10.816, -1.092], [0.0, 4.635, -1.092], [-8.74, 6.18, 1.092], [-4.37, 6.18, 1.092], [0.0, 0.0, 1.092], [0.0, 6.18, 1.092], [-6.555, 7.725, 1.092], [-2.185, 7.725, 1.092], [-10.925, 7.725, 1.092], [-2.185, 1.545, 1.092], [-6.555, 9.27, 3.278], [-6.555, 3.09, 3.278], [2.185, 3.09, 3.278], [-2.185, 3.09, 3.278], [-8.74, 4.635, 3.278], [-4.37, 4.635, 3.278], [-8.74, 10.816, 3.278], [0.0, 4.635, 3.278], [-8.74, 6.18, 5.463], [-4.37, 6.18, 5.463], [0.0, 0.0, 5.463], [0.0, 6.18, 5.463], [-6.555, 7.725, 5.463], [-2.185, 7.725, 5.463], [-10.925, 7.725, 5.463], [-2.185, 1.545, 5.463], [-6.565, 9.351, 7.579], [-0.016, 4.564, 7.628], [-4.365, 4.608, 7.642], [-2.192, 9.273, 7.633], [-8.731, 4.669, 7.658], [-2.202, 3.026, 7.673], [-8.753, 10.857, 7.682], [-10.912, 9.218, 7.702], [-8.906, 6.442, 9.668], [-6.568, 7.763, 9.73], [-4.393, 6.226, 9.753], [-2.131, 7.631, 9.782], [-2.19, 1.372, 9.819], [-12.91, 6.287, 9.85], [0.022, 6.002, 9.862], [-10.94, 8.046, 10.067], [-6.654, 3.248, 11.699], [-8.741, 4.824, 11.777], [-6.482, 9.352, 11.852], [-4.426, 4.67, 11.925], [-2.413, 2.934, 11.929], [-8.629, 10.909, 12.085], [-0.222, 4.43, 12.105], [-10.22, 7.735, 14.102], [-6.257, 7.873, 14.142], [-2.928, 1.421, 14.168], [-2.872, 8.677, 14.232], [-8.275, 5.492, 14.351], [-6.987, 11.065, 14.362], [0.97, 3.552, 14.377], [3.276, 5.373, 14.384], [-1.084, 5.465, 14.398], [-4.019, 5.589, 14.388], [-4.438, 7.523, 16.194], [-9.919, 5.984, 16.259], [-11.852, 7.933, 16.344], [0.243, 6.425, 16.371], [-0.64, 3.659, 16.362], [-6.416, 9.426, 16.347], [-7.177, 6.73, 16.358], [-1.415, 0.975, 16.386], [-7.963, 4.01, 16.366], [-2.538, 5.564, 16.389], [-3.371, 2.896, 16.405], [-9.092, 8.696, 16.397], [2.138, 4.438, 16.412], [-5.27, 4.757, 16.424], [-8.324, 11.373, 16.436], [-1.663, 8.295, 16.462], [-4.81, 9.058, 18.428], [-10.262, 7.536, 18.442], [-8.369, 5.6, 18.448], [-5.589, 6.395, 18.45], [-2.906, 7.148, 18.46], [-0.947, 5.236, 18.479], [0.934, 3.287, 18.479], [-7.52, 8.3, 18.466], [-6.684, 11.026, 18.469], [1.779, 6.004, 18.493], [-1.796, 2.518, 18.49], [0.138, 0.612, 18.502], [-3.695, 4.458, 18.502], [-0.106, 7.934, 18.516], [-6.453, 3.661, 18.51], [-9.439, 10.227, 18.518], [2.116, 4.435, 20.649], [-11.8, 7.923, 20.642], [-8.248, 11.395, 20.638], [0.216, 6.368, 20.653], [-0.61, 3.671, 20.64], [-1.425, 0.967, 20.649], [-2.516, 5.608, 20.637], [-3.332, 2.902, 20.654], [-4.44, 7.531, 20.626], [-5.254, 4.835, 20.634], [-1.71, 8.291, 20.638], [-6.343, 9.458, 20.622], [-7.166, 6.75, 20.618], [-8.01, 4.046, 20.625], [-9.083, 8.672, 20.639], [-9.9, 5.99, 20.63], [0.945, 3.291, 22.791], [0.131, 0.588, 22.787], [-9.43, 10.242, 22.782], [-0.966, 5.221, 22.789], [-1.779, 2.522, 22.791], [1.77, 5.994, 22.79], [-3.696, 4.455, 22.782], [-0.147, 7.927, 22.784], [-5.612, 6.383, 22.773], [-6.434, 3.677, 22.769], [-2.881, 7.154, 22.78], [-7.521, 8.309, 22.772], [-8.341, 5.61, 22.771], [-4.795, 9.083, 22.775], [-10.253, 7.539, 22.784], [-6.7, 11.016, 22.779], [2.124, 4.437, 24.937], [-11.808, 7.914, 24.936], [-8.26, 11.392, 24.936], [0.212, 6.368, 24.93], [-0.607, 3.665, 24.941], [-1.429, 0.96, 24.937], [-2.52, 5.597, 24.928], [-3.339, 2.894, 24.93], [-4.436, 7.53, 24.92], [-5.258, 4.825, 24.918], [-1.702, 8.304, 24.923], [-6.352, 9.46, 24.924], [-7.169, 6.756, 24.923], [-7.986, 4.056, 24.918], [-9.08, 8.687, 24.931], [-9.894, 5.987, 24.924], [0.958, 3.29, 27.086], [0.125, 0.594, 27.087], [-9.442, 10.24, 27.089], [-0.957, 5.224, 27.078], [-1.784, 2.51, 27.08], [1.764, 5.988, 27.084], [-3.703, 4.446, 27.063], [-0.141, 7.921, 27.065], [-5.607, 6.382, 27.06], [-6.43, 3.682, 27.062], [-2.879, 7.156, 27.058], [-7.533, 8.308, 27.072], [-8.344, 5.61, 27.071], [-4.788, 9.09, 27.054], [-10.253, 7.533, 27.082], [-6.692, 11.03, 27.065]]}, "structure_relaxed_in_r2scan": {"lattice_angstrom": [[4.37, 6.18, 0.0], [-13.11, 6.18, 0.0], [1.323, -3.274, 47.841]], "species": ["Os", "Os", "Os", "Os", "Os", "Os", "Os", "Os", "Os", "Os", "Os", "Os", "Os", "Os", "Os", "Os", "Os", "Os", "Os", "Os", "Os", "Os", "Os", "Os", "Os", "Os", "Os", "Os", "Os", "Os", "Os", "Os", "Al", "Al", "Al", "Al", "Al", "Sb", "Sb", "Sb", "Sb", "Sb", "Al", "Sb", "Sb", "Sb", "Al", "Sb", "Al", "Al", "Sb", "Sb", "Al", "Al", "Sb", "Al", "Al", "Sb", "Al", "Sb", "Sb", "Al", "Sb", "Sb", "Al", "Al", "Al", "Al", "Al", "Al", "Sb", "Sb", "Sb", "Sb", "Al", "Al", "Al", "Al", "Sb", "Sb", "Sb", "Sb", "Al", "Al", "Al", "Al", "Sb", "Sb", "Sb", "Sb", "Al", "Al", "Al", "Al", "Sb", "Sb", "Sb", "Sb", "Al", "Al", "Al", "Al", "Sb", "Sb", "Sb", "Sb", "Al", "Al", "Al", "Al", "Sb", "Sb", "Sb", "Sb", "Al", "Sb", "Sb", "Al", "Sb", "Al", "Sb", "Al", "Al", "Sb", "Al", "Sb", "Sb", "Al", "Al", "Sb", "Al", "Sb", "Al", "Sb", "Al", "Sb", "Sb", "Sb", "Sb", "Sb", "Sb", "Al", "Al", "Al", "Al", "Al", "Al", "Os", "Os", "Os", "Os", "Os", "Os", "Os", "Os", "Os", "Os", "Os", "Os", "Os", "Os", "Os", "Os", "Os", "Os", "Os", "Os", "Os", "Os", "Os", "Os", "Os", "Os", "Os", "Os", "Os", "Os", "Os", "Os", "Os", "Os", "Os", "Os", "Os", "Os", "Os", "Os", "Os", "Os", "Os", "Os", "Os", "Os", "Os", "Os", "Os", "Os", "Os", "Os", "Os", "Os", "Os", "Os", "Os", "Os", "Os", "Os", "Os", "Os", "Os", "Os", "Os", "Os", "Os", "Os", "Os", "Os", "Os", "Os", "Os", "Os", "Os", "Os", "Os", "Os", "Os", "Os", "Os", "Os", "Os", "Os", "Os", "Os", "Os", "Os", "Os", "Os", "Os", "Os", "Os", "Os", "Os", "Os"], "cartesian_positions_angstrom": [[-12.05, 6.606, -18.697], [-3.847, 8.919, -18.713], [-0.844, 2.353, -18.691], [-8.482, 10.055, -18.714], [-7.383, 5.432, -18.698], [-1.93, 6.968, -18.661], [-4.658, 6.201, -18.682], [-5.774, 10.841, -18.699], [-6.572, 8.139, -18.696], [0.0, 5.062, -18.651], [-9.311, 7.376, -18.69], [2.7, 5.807, -18.668], [-2.748, 4.276, -18.64], [-5.482, 3.509, -18.652], [0.788, 7.758, -18.643], [1.88, 3.118, -18.666], [-5.802, 5.107, -16.619], [-8.589, 4.314, -16.636], [-3.144, 5.824, -16.599], [-2.317, 8.522, -16.602], [-8.809, 11.598, -16.627], [0.701, 1.946, -16.614], [-1.974, 1.214, -16.593], [-10.487, 6.255, -16.617], [-6.937, 9.686, -16.614], [-9.626, 8.944, -16.601], [-1.166, 3.905, -16.548], [-4.976, 7.779, -16.61], [-7.769, 6.954, -16.607], [-0.382, 6.608, -16.54], [1.556, 4.657, -16.531], [-3.923, 3.138, -16.487], [-6.54, 7.937, -14.643], [2.978, 6.071, -14.564], [2.1, 2.033, -14.602], [-2.158, 2.646, -14.543], [-0.959, 8.096, -14.54], [-8.952, 5.844, -14.488], [-3.834, 8.948, -14.437], [-4.368, 4.925, -14.376], [0.023, 5.012, -14.364], [-8.424, 10.05, -14.378], [-9.031, 12.374, -12.162], [-11.093, 7.646, -11.985], [-2.239, 1.84, -11.934], [-1.946, 7.63, -11.974], [-4.221, 6.16, -11.927], [-6.486, 7.61, -11.98], [0.198, 6.141, -11.845], [-8.795, 6.278, -11.817], [-8.813, 10.813, -9.953], [-8.732, 4.547, -9.83], [-6.491, 3.082, -9.852], [-6.601, 9.296, -9.898], [-4.378, 4.696, -9.73], [-10.927, 9.196, -9.812], [-2.21, 3.214, -9.693], [0.069, 4.589, -9.722], [-8.742, 12.304, -7.698], [-2.175, 7.737, -7.656], [-6.601, 7.772, -7.683], [-8.731, 6.146, -7.657], [-10.921, 7.668, -7.639], [-2.155, 1.538, -7.632], [-4.407, 6.258, -7.592], [0.018, 6.206, -7.611], [-6.555, 9.27, -5.463], [-6.555, 3.09, -5.463], [-10.925, 9.27, -5.463], [-2.185, 3.09, -5.463], [-8.74, 4.635, -5.463], [-4.37, 4.635, -5.463], [-8.74, 10.816, -5.463], [0.0, 4.635, -5.463], [-8.74, 6.18, -3.278], [-4.37, 6.18, -3.278], [0.0, 0.0, -3.278], [0.0, 6.18, -3.278], [-6.555, 7.725, -3.278], [-2.185, 7.725, -3.278], [-10.925, 7.725, -3.278], [-2.185, 1.545, -3.278], [-6.555, 9.27, -1.092], [-6.555, 3.09, -1.092], [-10.925, 9.27, -1.092], [-2.185, 3.09, -1.092], [-8.74, 4.635, -1.092], [-4.37, 4.635, -1.092], [-8.74, 10.816, -1.092], [0.0, 4.635, -1.092], [-8.74, 6.18, 1.092], [-4.37, 6.18, 1.092], [0.0, 0.0, 1.092], [0.0, 6.18, 1.092], [-6.555, 7.725, 1.092], [-2.185, 7.725, 1.092], [-10.925, 7.725, 1.092], [-2.185, 1.545, 1.092], [-6.555, 9.27, 3.278], [-6.555, 3.09, 3.278], [2.185, 3.09, 3.278], [-2.185, 3.09, 3.278], [-8.74, 4.635, 3.278], [-4.37, 4.635, 3.278], [-8.74, 10.816, 3.278], [0.0, 4.635, 3.278], [-8.74, 6.18, 5.463], [-4.37, 6.18, 5.463], [0.0, 0.0, 5.463], [0.0, 6.18, 5.463], [-6.555, 7.725, 5.463], [-2.185, 7.725, 5.463], [-10.925, 7.725, 5.463], [-2.185, 1.545, 5.463], [-6.562, 9.342, 7.594], [-0.013, 4.565, 7.617], [-4.37, 4.602, 7.63], [-2.198, 9.265, 7.648], [-8.731, 4.674, 7.657], [-2.2, 3.024, 7.681], [-8.742, 10.867, 7.68], [-10.899, 9.234, 7.692], [-8.91, 6.441, 9.682], [-6.569, 7.759, 9.743], [-4.408, 6.203, 9.756], [-2.15, 7.605, 9.777], [-2.186, 1.354, 9.806], [-12.879, 6.326, 9.84], [0.013, 5.989, 9.864], [-10.92, 8.086, 10.057], [-6.687, 3.209, 11.7], [-8.737, 4.831, 11.799], [-6.489, 9.37, 11.853], [-4.454, 4.626, 11.911], [-2.413, 2.931, 11.905], [-8.582, 10.979, 12.1], [-0.218, 4.421, 12.106], [-10.17, 7.795, 14.119], [-6.234, 7.959, 14.19], [-2.94, 1.459, 14.198], [-2.867, 8.703, 14.269], [-8.27, 5.511, 14.38], [-6.986, 11.167, 14.384], [0.928, 3.516, 14.402], [3.294, 5.393, 14.416], [-1.07, 5.425, 14.423], [-4.005, 5.374, 14.416], [-4.427, 7.559, 16.26], [-9.923, 6.045, 16.305], [-11.808, 7.968, 16.393], [0.256, 6.462, 16.395], [-0.607, 3.725, 16.392], [-6.408, 9.477, 16.376], [-7.161, 6.786, 16.387], [-1.432, 1.01, 16.424], [-7.934, 4.053, 16.388], [-2.537, 5.604, 16.424], [-3.334, 2.942, 16.416], [-9.108, 8.726, 16.419], [2.134, 4.472, 16.433], [-5.26, 4.822, 16.442], [-8.308, 11.432, 16.45], [-1.653, 8.353, 16.489], [-4.802, 9.11, 18.44], [-10.241, 7.586, 18.474], [-8.352, 5.632, 18.46], [-5.596, 6.418, 18.479], [-2.884, 7.197, 18.489], [-0.946, 5.271, 18.493], [0.938, 3.332, 18.493], [-7.525, 8.347, 18.477], [-6.694, 11.06, 18.485], [1.778, 6.035, 18.502], [-1.776, 2.574, 18.499], [0.146, 0.649, 18.508], [-3.702, 4.492, 18.513], [-0.109, 7.975, 18.515], [-6.422, 3.715, 18.526], [-9.423, 10.266, 18.52], [2.123, 4.48, 20.622], [-11.789, 7.971, 20.614], [-8.246, 11.436, 20.613], [0.219, 6.41, 20.622], [-0.598, 3.717, 20.619], [-1.418, 1.013, 20.616], [-2.508, 5.646, 20.61], [-3.324, 2.948, 20.628], [-4.433, 7.575, 20.601], [-5.248, 4.876, 20.615], [-1.694, 8.338, 20.622], [-6.335, 9.507, 20.603], [-7.165, 6.789, 20.601], [-7.998, 4.094, 20.604], [-9.071, 8.724, 20.617], [-9.893, 6.025, 20.603], [0.948, 3.331, 22.772], [0.135, 0.632, 22.764], [-9.431, 10.282, 22.765], [-0.963, 5.264, 22.772], [-1.778, 2.559, 22.766], [1.774, 6.038, 22.771], [-3.693, 4.494, 22.764], [-0.141, 7.966, 22.76], [-5.611, 6.42, 22.754], [-6.427, 3.72, 22.756], [-2.881, 7.191, 22.759], [-7.519, 8.354, 22.748], [-8.342, 5.643, 22.759], [-4.79, 9.128, 22.752], [-10.249, 7.581, 22.762], [-6.704, 11.052, 22.76], [2.123, 4.48, 24.902], [-11.799, 7.96, 24.892], [-8.258, 11.432, 24.901], [0.219, 6.41, 24.892], [-0.607, 3.702, 24.906], [-1.421, 1.003, 24.897], [-2.512, 5.641, 24.889], [-3.334, 2.932, 24.897], [-4.436, 7.569, 24.881], [-5.248, 4.865, 24.886], [-1.699, 8.339, 24.889], [-6.344, 9.5, 24.889], [-7.166, 6.796, 24.883], [-7.982, 4.092, 24.884], [-9.074, 8.727, 24.894], [-9.895, 6.023, 24.885], [0.949, 3.325, 27.054], [0.133, 0.644, 27.058], [-9.443, 10.274, 27.05], [-0.955, 5.261, 27.048], [-1.786, 2.543, 27.042], [1.767, 6.035, 27.063], [-3.696, 4.486, 27.035], [-0.144, 7.954, 27.026], [-5.613, 6.411, 27.02], [-6.43, 3.714, 27.028], [-2.881, 7.188, 27.029], [-7.53, 8.347, 27.038], [-8.351, 5.643, 27.032], [-4.793, 9.127, 27.03], [-10.26, 7.576, 27.046], [-6.709, 11.055, 27.036]]}}, {"contact_face": "(10-11)", "contact_strains_percent": [5.3, -4.9], "area_angstrom2": 54.0, "formula": "Al27Os54Sb24", "electron_barrier_eV": 0.81, "hole_barrier_eV": 0.76, "interface_energy_J_per_m2": 1.49, "rough_electron_barriers_at_the_semiconductors_upper_and_lower_faces_from_the_field_in_its_middle_eV": [0.75, 0.88], "k_mesh": [4, 4, 1], "largest_force_eV_per_angstrom": 0.041, "relaxation_settled": true, "thickest_mixed_layer_angstrom": 0.0, "contact_atoms": 54, "contact_atoms_over_3.6_angstrom_from_the_semiconductors": 34, "structure_from_the_learned_potential": {"lattice_angstrom": [[0.0, 6.18, 0.0], [-8.74, 0.0, 0.0], [1.458, 2.311, 40.617]], "species": ["Os", "Os", "Os", "Os", "Os", "Os", "Os", "Os", "Os", "Os", "Os", "Os", "Os", "Os", "Al", "Os", "Al", "Al", "Sb", "Al", "Sb", "Al", "Sb", "Al", "Sb", "Al", "Sb", "Sb", "Al", "Al", "Al", "Sb", "Sb", "Al", "Al", "Sb", "Sb", "Al", "Al", "Sb", "Sb", "Al", "Al", "Sb", "Sb", "Al", "Al", "Sb", "Sb", "Al", "Al", "Sb", "Sb", "Sb", "Sb", "Al", "Al", "Al", "Al", "Sb", "Sb", "Sb", "Sb", "Al", "Al", "Os", "Al", "Os", "Os", "Os", "Os", "Os", "Os", "Os", "Os", "Os", "Os", "Os", "Os", "Os", "Os", "Os", "Os", "Os", "Os", "Os", "Os", "Os", "Os", "Os", "Os", "Os", "Os", "Os", "Os", "Os", "Os", "Os", "Os", "Os", "Os", "Os", "Os", "Os", "Os"], "cartesian_positions_angstrom": [[-6.576, 0.418, -16.433], [-2.225, 3.484, -16.43], [-0.024, 1.97, -16.429], [-4.382, 5.054, -16.401], [-8.277, 4.546, -16.142], [-1.754, 6.084, -16.106], [-3.946, 1.458, -16.083], [-6.114, 2.999, -16.041], [-1.811, 1.858, -14.368], [-8.355, 0.32, -14.356], [-4.034, 3.388, -14.309], [-6.182, 4.939, -14.251], [-5.76, 1.279, -14.1], [-3.534, 5.963, -14.084], [-1.446, 4.462, -14.048], [-8.023, 2.944, -14.038], [-8.023, 4.938, -12.389], [-6.143, 2.953, -12.343], [-3.459, 1.763, -12.206], [-4.832, 5.328, -12.13], [-0.277, 1.553, -12.039], [-2.27, 3.051, -9.885], [-0.017, 4.562, -9.832], [-6.543, 3.06, -9.778], [-4.411, 4.655, -9.614], [-0.011, 6.154, -7.672], [-2.149, 1.562, -7.669], [-6.575, 1.502, -7.632], [-4.342, 0.089, -7.551], [-2.185, 3.09, -5.463], [-6.555, 3.09, -5.463], [-4.37, 4.635, -5.463], [0.0, 4.635, -5.463], [0.0, 0.0, -3.278], [-4.37, 0.0, -3.278], [-2.185, 1.545, -3.278], [-6.555, 1.545, -3.278], [-6.555, 3.09, -1.092], [-2.185, 3.09, -1.092], [0.0, 4.635, -1.092], [-4.37, 4.635, -1.092], [-4.37, 0.0, 1.092], [0.0, 0.0, 1.092], [-6.555, 1.545, 1.092], [-2.185, 1.545, 1.092], [-2.185, 3.09, 3.278], [-6.555, 3.09, 3.278], [-4.37, 4.635, 3.278], [0.0, 4.635, 3.278], [0.0, 0.0, 5.463], [-4.37, 0.0, 5.463], [-2.185, 1.545, 5.463], [-6.555, 1.545, 5.463], [-4.362, 4.586, 7.609], [-0.024, 4.613, 7.64], [-6.57, 3.083, 7.662], [-2.182, 3.016, 7.692], [-4.188, 0.086, 9.634], [-0.115, 0.045, 9.756], [-6.582, 1.527, 9.889], [-2.152, 1.741, 10.052], [-3.564, 4.629, 11.811], [-0.178, 4.643, 12.01], [-4.656, 1.225, 12.154], [-6.748, 2.868, 12.264], [-4.64, 3.23, 13.719], [-2.414, 1.781, 13.787], [-6.81, 4.907, 13.836], [-0.258, 0.344, 13.856], [-2.024, 4.397, 14.069], [-4.273, 5.89, 14.118], [-8.584, 2.815, 14.133], [-6.445, 1.23, 14.167], [-8.647, 4.805, 15.832], [-2.088, 0.15, 15.837], [-6.477, 3.248, 15.84], [-4.316, 1.682, 15.898], [-3.83, 4.255, 16.15], [-1.639, 2.76, 16.189], [-8.209, 1.2, 16.211], [-6.027, 5.799, 16.228], [-1.769, 4.675, 17.937], [-3.946, 0.013, 17.946], [-6.117, 1.572, 17.949], [-8.32, 3.121, 17.948], [-3.505, 2.597, 18.275], [-5.696, 4.138, 18.277], [-7.88, 5.69, 18.284], [-1.327, 1.057, 18.275], [-3.611, 4.531, 20.031], [-5.793, 6.08, 20.023], [-7.986, 1.445, 20.022], [-1.425, 2.991, 20.02], [-5.346, 2.468, 20.366], [-7.526, 4.017, 20.353], [-0.982, 5.558, 20.356], [-3.161, 0.923, 20.354], [-5.44, 4.407, 22.116], [-7.639, 5.949, 22.099], [-1.082, 1.313, 22.098], [-3.264, 2.857, 22.104], [-7.191, 2.347, 22.419], [-0.637, 3.876, 22.435], [-2.823, 5.437, 22.438], [-5.018, 0.795, 22.441]]}, "structure_relaxed_in_r2scan": {"lattice_angstrom": [[0.0, 6.18, 0.0], [-8.74, 0.0, 0.0], [1.411, 2.316, 40.622]], "species": ["Os", "Os", "Os", "Os", "Os", "Os", "Os", "Os", "Os", "Os", "Os", "Os", "Os", "Os", "Al", "Os", "Al", "Al", "Sb", "Al", "Sb", "Al", "Sb", "Al", "Sb", "Al", "Sb", "Sb", "Al", "Al", "Al", "Sb", "Sb", "Al", "Al", "Sb", "Sb", "Al", "Al", "Sb", "Sb", "Al", "Al", "Sb", "Sb", "Al", "Al", "Sb", "Sb", "Al", "Al", "Sb", "Sb", "Sb", "Sb", "Al", "Al", "Al", "Al", "Sb", "Sb", "Sb", "Sb", "Al", "Al", "Os", "Al", "Os", "Os", "Os", "Os", "Os", "Os", "Os", "Os", "Os", "Os", "Os", "Os", "Os", "Os", "Os", "Os", "Os", "Os", "Os", "Os", "Os", "Os", "Os", "Os", "Os", "Os", "Os", "Os", "Os", "Os", "Os", "Os", "Os", "Os", "Os", "Os", "Os", "Os"], "cartesian_positions_angstrom": [[-6.616, 0.389, -16.426], [-2.229, 3.469, -16.42], [-0.039, 1.935, -16.418], [-4.391, 5.035, -16.423], [-8.25, 4.53, -16.142], [-1.754, 6.079, -16.106], [-3.925, 1.451, -16.066], [-6.094, 2.986, -16.032], [-1.824, 1.832, -14.377], [-8.391, 0.283, -14.344], [-4.048, 3.363, -14.303], [-6.191, 4.922, -14.271], [-5.777, 1.267, -14.132], [-3.586, 5.926, -14.116], [-1.464, 4.455, -14.053], [-8.016, 2.918, -14.064], [-8.004, 4.921, -12.404], [-6.165, 2.876, -12.312], [-3.496, 1.726, -12.206], [-4.855, 5.304, -12.134], [-0.277, 1.544, -12.052], [-2.258, 3.053, -9.912], [-0.017, 4.59, -9.837], [-6.534, 3.088, -9.766], [-4.394, 4.673, -9.613], [-0.013, 6.168, -7.666], [-2.15, 1.587, -7.673], [-6.572, 1.514, -7.626], [-4.337, 0.101, -7.548], [-2.185, 3.09, -5.463], [-6.555, 3.09, -5.463], [-4.37, 4.635, -5.463], [0.0, 4.635, -5.463], [0.0, 0.0, -3.278], [-4.37, 0.0, -3.278], [-2.185, 1.545, -3.278], [-6.555, 1.545, -3.278], [-6.555, 3.09, -1.092], [-2.185, 3.09, -1.092], [0.0, 4.635, -1.092], [-4.37, 4.635, -1.092], [-4.37, 0.0, 1.092], [0.0, 0.0, 1.092], [-6.555, 1.545, 1.092], [-2.185, 1.545, 1.092], [-2.185, 3.09, 3.278], [-6.555, 3.09, 3.278], [-4.37, 4.635, 3.278], [0.0, 4.635, 3.278], [0.0, 0.0, 5.463], [-4.37, 0.0, 5.463], [-2.185, 1.545, 5.463], [-6.555, 1.545, 5.463], [-4.375, 4.587, 7.598], [-0.031, 4.647, 7.665], [-6.585, 3.093, 7.658], [-2.183, 3.04, 7.686], [-4.216, 0.085, 9.629], [-0.121, 0.075, 9.809], [-6.566, 1.528, 9.87], [-2.19, 1.759, 10.035], [-3.554, 4.65, 11.808], [-0.144, 4.637, 12.018], [-4.591, 1.272, 12.215], [-6.728, 2.883, 12.254], [-4.608, 3.277, 13.763], [-2.384, 1.762, 13.811], [-6.789, 4.929, 13.852], [-0.187, 0.349, 13.884], [-1.992, 4.405, 14.088], [-4.229, 5.898, 14.109], [-8.556, 2.807, 14.127], [-6.37, 1.259, 14.171], [-8.646, 4.798, 15.812], [-2.068, 0.147, 15.851], [-6.457, 3.264, 15.845], [-4.31, 1.683, 15.898], [-3.804, 4.261, 16.154], [-1.608, 2.766, 16.2], [-8.167, 1.209, 16.219], [-5.975, 5.824, 16.222], [-1.743, 4.665, 17.969], [-3.936, 0.004, 17.948], [-6.112, 1.558, 17.963], [-8.301, 3.107, 17.964], [-3.504, 2.603, 18.261], [-5.699, 4.135, 18.27], [-7.907, 5.67, 18.274], [-1.334, 1.046, 18.27], [-3.624, 4.515, 20.033], [-5.811, 6.067, 20.032], [-7.974, 1.444, 20.041], [-1.434, 2.98, 20.034], [-5.358, 2.464, 20.369], [-7.539, 4.02, 20.359], [-0.994, 5.556, 20.357], [-3.192, 0.911, 20.343], [-5.463, 4.399, 22.133], [-7.664, 5.926, 22.125], [-1.094, 1.307, 22.118], [-3.269, 2.853, 22.124], [-7.235, 2.334, 22.422], [-0.691, 3.872, 22.423], [-2.867, 5.428, 22.426], [-5.052, 0.795, 22.445]]}}], "notes_on_the_results": {"notes": ["the search could add or remove atoms at the chemical potentials given, as if from a reservoir, and the interface energy includes what that gained; had the two crystals been their only source, with pure elements left over, the same cells would give 1.54 J/m², or less if those elements reacted in turn"]}, "run_times": ["structure search with the learned potential PET-MAD, 5 runs (105 to 243 atoms): 492 to 1,766 s each on 16 vCPUs (AMD EPYC).", "r²SCAN relaxation in our DFT code (243 atoms): 1,026 s on 60 vCPUs (AMD EPYC).", "r²SCAN single point in our DFT code (243 atoms): 1,361 s on 60 vCPUs (Intel Xeon).", "r²SCAN relaxation in our DFT code (105 atoms): 123 s on 16 vCPUs (AMD EPYC).", "r²SCAN single point in our DFT code (105 atoms): 120 s on 16 vCPUs (AMD EPYC)."]}